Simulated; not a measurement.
{"formula": "CaNi2O4", "space_group": "Pbcm", "property": "magnetic ordering temperature, exchange couplings and magnons", "method": {"name": "r²SCAN+U (U = 2.4 eV on Ni) fit to collinear orders' energies, with a classical Monte Carlo", "program": "The DFT code and UppASD 6.0.2", "known_error": "On oxides and fluorides with a U it was mostly too low, and came within a quarter of the measured ordering temperature for 7 of 9 in our first test but only 1 of 11 in a second, where it gave 0.1 to 2 times the measured one, and it was far too high for a ferromagnetic iodide."}, "notes": ["The couplings are from the energies of collinear orders, with the relaxed crystal held. 22 runs were made, in cells of up to 56 atoms. The k-meshes have 45 to 90 points.", "The Curie–Weiss temperature is much rougher than an ordering temperature, and can have the wrong sign where couplings compete.", "A coupling's neighbours are the number of such pairs that an atom of its first site has, on average.", "With the same couplings, quantum spins S would have mean-field and Curie–Weiss temperatures (S + 1)/S times as large as these classical ones.", "With a U the couplings and magnons may still be too strong. Classical spins order too low, which can hide that in the temperature.", "The remaining notes are on the crystal's structure and ground state.", "In our tests on oxides, the gap in r²SCAN with a U missed measured ones by 0.5 eV on average, and was about as often too wide as too narrow.", "r²SCAN+U can choose the wrong magnetic order, or give one to a crystal that really has none."], "caution": "Some of these results are doubtful; see the notes after them.", "structure": {"cell": {"a": 3.079, "b": 9.678, "c": 9.485}, "sites": [["Ca", "4d", 0.2094, 0.1465, 0.25], ["Ni", "8e", 0.269, 0.6091, 0.5691], ["O", "4c", 0.1241, 0.25, 0], ["O", "4d", 0.2899, 0.8139, 0.25], ["O", "8e", 0.2793, 0.5205, 0.1063]], "relaxed_in": "r²SCAN+U (U = 2.4 eV on Ni)", "starting_structure": "a calculated one from the Materials Project"}, "values": {"curie_temperature_K": 55, "mean_field_temperature_K": 83, "curie_weiss_temperature_K": 83, "model_keeps_the_order": true, "magnon_bandwidth_meV": 88, "spin_wave_stiffness_meV_Å2": 77, "exchange_stiffness_pJ_per_m": 0.88, "mean_spins_with_what_they_induce_μB": {"Ni": 1.0}, "chief_couplings": [{"pair": "Ni–Ni", "distance_Å": 2.86, "neighbours": 1, "J_meV": 3.07}, {"pair": "Ni–Ni", "distance_Å": 2.99, "neighbours": 1, "J_meV": -1.34}, {"pair": "Ni–Ni", "distance_Å": 3.03, "neighbours": 1, "J_meV": 5.39}, {"pair": "Ni–Ni", "distance_Å": 3.08, "neighbours": 2, "J_meV": -0.67}, {"pair": "Ni–Ni", "distance_Å": 3.43, "neighbours": 1, "J_meV": 1.86}, {"pair": "Ni–Ni", "distance_Å": 4.32, "neighbours": 2, "J_meV": 5.71}, {"pair": "Ni–Ni", "distance_Å": 4.61, "neighbours": 2, "J_meV": 0.23}, {"pair": "Ni–Ni", "distance_Å": 5.45, "neighbours": 2, "J_meV": 0.24}, {"pair": "Ni–Ni", "distance_Å": 6.05, "neighbours": 1, "J_meV": 0.75}, {"pair": "Ni–Ni", "distance_Å": 6.16, "neighbours": 2, "J_meV": 0.17}, {"pair": "Ni–Ni", "distance_Å": 6.28, "neighbours": 2, "J_meV": 0.14}]}, "ground_state": {"method": "r²SCAN+U", "program": "dft", "energy_above_hull_meV_per_atom": 29, "magnetic_order": "ferromagnetic"}, "notes_on_the_results": {"notes": ["They are fitted to E = −Σ J e·e over pairs of unit vectors, so a positive J favours parallel spins. There are 16 couplings, out to 6.3 Å, which take in those of longer bonds. Of the couplings, 5 are too small to tell from none, and taken as none. The fit has no separate term for 4 bonds within that reach, the shortest at 5.14 Å, so their couplings are either missing or taken in by others. The model lacks a coupling between spins two steps apart along a row of neighbours, at 6.2 Å, which no order in a merely doubled cell can show. The fit misses the energies by 0.21 meV per spin, where those energies span 22 meV per spin. With only 7 of the couplings it misses by 0.57, so the others may be standing in for something else, and the results are rough.", "All of one atom's couplings add up to: Ni +21.3 meV.", "In the model this order is stable against every small turn, so no spiral, canting or other order lies lower. But the coupling that the model lacks, two steps along a row, can turn such an order into a spiral, and usually lowers the ordering temperature. So a spiral isn't ruled out for the crystal.", "The magnons are from linear spin-wave theory without anisotropy. Their stiffness is the geometric mean of three principal values that run from 54 to 96 meV Å².", "The remaining notes are on the crystal's structure and ground state.", "Another structure of this formula, one from the Materials Project in space group Pnma, lies 19 meV per atom below the crystal."]}, "run_times": {"this_property": ["r²SCAN+U single point, 22 runs (spin-polarised): from 16 s (28 atoms, 90 k-points) to 33 s (56 atoms, 45 k-points) on 16 vCPUs (AMD EPYC), summing to 9.6 min.", "UppASD, classical Heisenberg Monte Carlo temperature scan with the model's ground state and spin waves (8 spins and 68 couplings per cell, supercells of some thousands of spins): 27 s on 16 vCPUs (AMD EPYC).", "Together these used 2.7 vCPU-hours."]}}